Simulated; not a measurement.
{"subject": "Segregation of F to the coincidence interface of Mo(110) with O-terminated α-quartz SiO2(0001)", "series": ["Guests at the coincidence interface of Mo(110) with O-terminated α-quartz SiO2(0001), in which the guest changes", "F at the interfaces of Mo (bcc), in which the other material or the faces that meet changes"], "method": "Plane-wave PAW r²SCAN in our DFT code, at a cutoff of 570 eV, with no spin–orbit coupling, zero-point energy or entropy. The periodic cell has 203 sites and one guest for every 1.19 nm² of the interface, 9.5 Å from its images. Its size is fixed, and its second interface, whose atoms are held, is 12.6 Å away across the Mo. The learned potential PET-MAD proposed forms at the interface from 114 starts. r²SCAN relaxed 7 of those forms, mostly the likeliest to be lowest. The perfect crystal, in a cell of 128 sites, was searched likewise. The starts had the guest both on sites and in holes, and an atom that it replaces goes to the perfect crystal. A guest beside a vacancy wasn't tried, and a large one may lie lower there. Nor was it tried on the sites of the SiO2 or inside that, where it may lie lower. Relaxations ran to 0.015 eV/Å, looser than the program's default, on 3 k-points with a Gaussian smearing of 0.25 eV. Each energy is a single point on 20 k-points, at a smearing of 0.15 eV, with a search for lower electronic states, extrapolated to no smearing. In those the program solves a few k-points and interpolates to the rest, which isn't its default, and the search's trials take a coarser mesh. The other cells' meshes are about as dense. The other methods are such single points on r²SCAN's lowest structures, scaled to their own volume of Mo: PBEsol (510 eV, lengths × 0.9932) and RPBE (510 eV, lengths × 1.008). Neighbours are an element's atoms up to 1.25 times as far as its nearest. A segregation energy is a form's energy less that of the guest's lowest form in the perfect crystal, so a negative one means that the interface binds it. Whether the guest would dissolve or precipitate isn't tested.", "known_errors": "In our tests on 6 cases at interfaces, twice the area moved the lowest segregation energy by 0.04 eV on average (8% of the mean size, and at most 0.11 eV), and the change in the work of separation by 0.07 eV on average (8% of the mean size, and at most 0.18 eV). Harder searches on other potentials found a form over 0.05 eV lower, in the bulk or at the interface, in none of 20 random cases, and on the faces in 4 of 20. None of those tests had a compound wire or SiO2. ", "lab_check": "Too few measurements could be compared to pass or fail our segregation energies at interfaces. Against the only one, a loosely measured enthalpy at Al's interface with Al₂O₃, r²SCAN bound the guest too weakly, by 57% of the measured size.", "clean_interface": {"method": "r²SCAN", "surface_cells_of_wire_and_partner": [17, 6], "angle_between_their_shortest_lattice_vectors_deg": 4.7, "wire_strain_percent": 0, "partner_principal_strains_percent": [-0.9, -4.3], "wire_thickness_A": 12.6, "partner_thickness_A": 11.2, "wire_atoms_in_a_full_layer": 17, "wire_atoms_added_at_the_interface": -1, "wires_outer_layers": [{"atoms": 16, "spacing_from_the_partners_first_layer_A": 1.59}], "pairs_across_the_interface": {"Mo-O": {"shortest_A": 2.06, "within_2.64_A": {"pairs_per_nm2": 23.5, "mean_A": 2.2}}, "Mo-Si": {"shortest_A": 2.78, "within_3.18_A": {"pairs_per_nm2": 8.4, "mean_A": 3.01}}}, "parted_face": "The faces keep the interface's own arrangement or number of atoms, so they aren't both perfect.", "work_of_adhesion_against_a_perfect_face_J_m2": 6.02, "work_of_parting_one_layer_within_the_wire_J_m2": 5.9, "bonds_that_the_partners_bare_face_formed_A": {"O-O": [1.44, 1.45, 1.61, 1.62]}, "partner": "Every layer of it has distorted, by 0.21 to 0.85 Å.", "found_by": "learned potentials' searches over translations and the number of the wire's atoms, with the lowest forms relaxed in r²SCAN. The orientation and termination were chosen, and the interface was kept sharp."}, "in_the_perfect_crystal": [{"form": "in place of Mo", "r²SCAN": {"site_without_the_guest": {"neighbours": "14 Mo at a mean 2.91 Å", "Voronoi_volume_A3": 15.6}, "guest_off_that_site_A": 1.08, "guest_to_neighbours_A": {"Mo": [2.16, 2.32, 2.32, 2.33, 2.33]}, "guest_Voronoi_volume_A3": 14.8, "largest_move_of_the_host_A": 0.09, "guest_Bader_charge_e": -0.79}}, {"form": "interstitial", "r²SCAN": {"nearest_site_of_the_clean_cell_A": 1.76, "guest_to_neighbours_A": {"Mo": [2.03, 2.03, 2.03, 2.03]}, "guest_Voronoi_volume_A3": 11.0, "largest_move_of_the_host_A": 0.28, "guest_Bader_charge_e": -0.82, "above_the_lowest_eV": 0.34}}], "at_the_interface": [{"form": "interstitial, 0.6 Å from the plane, towards the SiO2", "such_places_per_nm2": 0.84, "r²SCAN": {"nearest_site_of_the_clean_cell_A": 2.07, "guest_to_neighbours_A": {"Mo": [2.16, 2.21, 2.23], "O": [2.63, 2.64, 2.74, 2.89, 3.09, 3.11]}, "guest_Voronoi_volume_A3": 14.8, "largest_move_of_the_host_A": 0.5, "guest_Bader_charge_e": -0.72, "segregation_energy_eV": -4.66}}, {"form": "interstitial, 1.0 Å from the plane, towards the SiO2", "such_places_per_nm2": 0.84, "r²SCAN": {"nearest_site_of_the_clean_cell_A": 2.03, "guest_to_neighbours_A": {"Mo": [2.06, 2.1], "O": [2.48, 2.53, 2.63, 2.68, 2.96]}, "guest_Voronoi_volume_A3": 15.2, "largest_move_of_the_host_A": 0.22, "guest_Bader_charge_e": -0.7, "segregation_energy_eV": -4.64}}, {"form": "interstitial, 0.5 Å from the plane, towards the SiO2", "such_places_per_nm2": 0.84, "r²SCAN": {"nearest_site_of_the_clean_cell_A": 2.0, "guest_to_neighbours_A": {"Mo": [2.12, 2.13, 2.32], "O": [2.53, 2.61, 2.64, 2.81, 3.02]}, "guest_Voronoi_volume_A3": 14.2, "largest_move_of_the_host_A": 0.15, "guest_Bader_charge_e": -0.71, "segregation_energy_eV": -4.57}}, {"form": "interstitial, 0.8 Å from the plane, towards the SiO2", "such_places_per_nm2": 0.84, "r²SCAN": {"nearest_site_of_the_clean_cell_A": 1.97, "guest_to_neighbours_A": {"Mo": [2.07, 2.13], "O": [2.44, 2.45, 2.54, 2.66, 2.83, 3.01], "Si": [2.48, 3.05]}, "guest_Voronoi_volume_A3": 13.8, "largest_move_of_the_host_A": 0.35, "guest_Bader_charge_e": -0.73, "segregation_energy_eV": -4.47}}, {"form": "off its site, 0.6 Å from the plane, towards the SiO2, with one Mo site left empty 2.2 Å away", "such_places_per_nm2": 0.84, "r²SCAN": {"site_without_the_guest": {"neighbours": "2 O at a mean 2.24 Å and 6 Mo at a mean 2.77 Å", "Voronoi_volume_A3": 15.3}, "guest_off_that_site_A": 2.16, "guest_to_neighbours_A": {"Mo": [2.03, 2.09], "O": [2.58, 2.59, 2.79, 2.81, 2.85], "Si": [2.65]}, "guest_Voronoi_volume_A3": 17.2, "largest_move_of_the_host_A": 0.75, "guest_Bader_charge_e": -0.71, "segregation_energy_eV": -4.3}}, {"form": "interstitial, 0.5 Å from the plane, towards the SiO2", "such_places_per_nm2": 0.84, "r²SCAN": {"nearest_site_of_the_clean_cell_A": 1.66, "guest_to_neighbours_A": {"Mo": [2.08, 2.24, 2.27], "O": [2.46, 2.59, 2.67, 2.74, 2.81], "Si": [2.79, 2.91, 3.23]}, "guest_Voronoi_volume_A3": 13.0, "largest_move_of_the_host_A": 0.84, "guest_Bader_charge_e": -0.74, "segregation_energy_eV": -4.23}}], "lowest_form": {"segregation_energy_eV": {"r²SCAN": -4.66, "PBEsol": -4.58, "RPBE": -4.26}, "agreement": "The methods agree on the sign. In r²SCAN, PBEsol and RPBE the interface binds the guest. They span 0.40 eV, or 9% of the largest.", "second_code": "On the same structures and the relaxations' k-points, VASP's r²SCAN differs from our DFT code's by +0.000 eV, or 0.0% of the value."}, "cohesion": {"method": "The cell is parted between its two materials by 13 Å of vacuum, with a dipole correction, and relaxed. The change in the work of separation is the guest's energy on the faces less that in its lowest form at the interface (Rice and Wang's measure), so a positive one strengthens it and a negative one embrittles it. This is ideal brittle parting, with no plasticity, and it matters only as far as the guest gathers there. r²SCAN relaxed 8 of the potential's forms on the faces. The two materials stay joined at the cell's second interface.", "lab_check": "This sort missed its lab check, of the sign of a guest's effect on adhesion. With the guest in the lowest form that counted on either face, r²SCAN (in some cases r²SCAN+rVV10) had the right sign in 12 of 13 cases where it lowers a measured adhesion, and in 6 of 11 where it raises one (3 of 11 before we found values on oxides' faces unsound, and stopped counting them). With the guest kept on the wire's face those were 9 of 13 and 9 of 11. Most of the measurements are loose, and a bare face can be far more reactive than a real one.", "doubts": ["The bare oxygen-rich face is far more reactive than a real one, and the lowest way of pairing its oxygens wasn't searched for.", "Some of these results are doubtful; see the notes after them."], "with_the_guest_on_the_face_of_the_wire": {"form": "added, 1.4 Å beyond the outermost plane of the face of Mo", "r²SCAN": {"guest_to_neighbours_A": {"Mo": [2.08, 2.11]}, "largest_move_of_the_host_A": 0.11, "guest_Bader_charge_e": -0.73, "change_in_work_function_eV": 0.08, "segregation_energy_eV": -5.79}, "change_in_work_of_separation_eV_per_guest": {"r²SCAN": -1.13, "PBEsol": -1.15, "RPBE": -1.39}, "at_this_coverage": {"r²SCAN": {"J_m2": -0.15, "percent_of_the_clean_work": -2.5}}, "agreement": "The methods agree on the sign. In r²SCAN, PBEsol and RPBE it lowers the work of this parting, which may not be the easiest. They span 0.26 eV, or 19% of the largest."}, "with_the_guest_on_the_face_of_the_other_material": "No value is given. That parting may be the easier one.", "notes_on_the_results": {"doubts": ["In r²SCAN, PBEsol and RPBE, on the faces, the cell without the guest is magnetic, and the guest can change its moments.", "The clean Mo parts more easily within itself, so this isn't where the joint would break, and its own atoms may also gain by staying on the other face.", "So its faces are metastable, and the value of a guest that disturbs them is unsure by up to about 4.3 eV."]}}, "structure": {"about": "The lowest form at the interface, relaxed in r²SCAN, in Å, from the guest outwards. The interface is normal to z.", "cell": [[-5.457, 7.718, 0.0], [-11.824, -5.145, 0.0], [0.071, -0.825, 23.797]], "atoms": "F 0.00 0.00 0.00; Mo 1.24 -0.83 -1.55; Mo -1.49 -0.82 -1.41; Mo 0.43 1.67 -1.41; O -2.62 0.04 0.14; O -0.90 2.49 0.01; O 1.55 -0.25 2.25; O 2.34 -1.70 0.04; Si 2.74 -0.67 1.25; O 1.03 2.26 1.84; O -1.66 -1.69 2.02; Si 0.99 1.09 2.96; Si -2.97 -1.08 1.30; O 3.36 0.55 0.37; Mo -2.57 1.91 -1.30; Si -0.04 3.26 1.18; Mo 2.84 1.73 -1.26; Mo -0.74 -3.22 -1.39; O 0.46 -3.56 0.36; Mo -0.62 0.51 -3.55; O -0.49 0.86 3.50; Mo 0.31 -2.10 -3.55; Mo 2.17 0.46 -3.57; Mo 1.99 -3.55 -1.19; Mo 4.11 -0.75 -1.28; O -3.80 -2.18 0.43; Si -1.44 -2.87 3.13; O 0.68 4.42 0.33; O -1.04 3.77 2.33; O -3.87 -0.40 2.44; O 3.84 -1.40 2.18; Mo -4.41 -0.81 -1.23; Mo -3.21 -3.25 -1.25; Mo -0.59 4.47 -1.46; Mo -2.48 -2.05 -3.57; O -0.17 -2.57 4.07; O 1.90 1.55 4.20; Mo 1.21 3.09 -3.55; O 3.52 3.38 0.02; Mo -3.33 0.49 -3.54; Mo -1.54 3.07 -3.52; Si -0.13 -4.79 1.26; O -1.22 -4.26 2.34; Mo 2.08 4.37 -1.33; Si -1.47 1.08 4.77; Mo 3.05 -2.10 -3.54; O 2.32 -3.09 3.56; O -2.93 1.38 4.16; O -4.40 2.16 2.07; Si -4.16 1.00 3.18; Si 3.81 -2.69 3.13; Si 1.26 -2.80 4.74; Mo -5.18 1.68 -1.53; O -2.74 -2.98 4.04; O 5.75 -0.61 0.35; O -1.41 -0.27 5.67; O 5.16 2.21 1.82; O 1.66 -1.44 5.50; Mo 1.21 -0.79 -5.79; Si 4.63 3.60 1.24; Mo 4.87 0.50 -3.47; Mo -1.52 -0.80 -5.79; Mo -1.54 -4.66 -3.53; Mo 0.30 1.78 -5.79; Mo 3.93 3.05 -3.53; O -6.04 -0.79 0.38; O 4.46 1.03 4.09; Si 3.26 1.55 5.05; O -3.81 -4.90 0.01; O -1.05 2.34 5.69; Mo -4.25 3.07 -3.55; O 1.70 4.75 3.87; O 4.01 4.31 2.54; Mo -2.43 1.78 -5.79; Mo -5.17 -2.08 -3.45; Mo -2.41 -5.95 -1.34; O -6.35 1.94 0.22; Si 5.69 1.58 3.20; Mo -0.61 -3.37 -5.81; Mo 3.04 1.78 -5.78; O 4.67 -2.33 4.44; O -5.48 0.80 4.06; Mo 6.72 -0.80 -1.46; Si 2.99 5.41 3.14; Si -3.97 -2.70 5.04; Mo 2.12 -3.37 -5.78; Mo 3.95 -0.79 -5.77; O 3.09 0.58 6.32; Mo -6.07 0.49 -3.60; Mo 5.76 -2.09 -3.58; O -3.74 -1.35 5.90; O 1.29 -4.04 5.78; Si 7.05 -0.32 1.27; Si 2.29 -0.73 6.79; Mo -7.03 -0.72 -1.43; Mo -4.24 -4.63 -3.55; O -5.32 -2.55 4.16; Mo -4.26 -0.79 -5.78; Si -2.40 -0.97 6.74; O 6.71 0.45 2.65; O 3.48 3.04 5.60; Mo -0.61 4.35 -5.79; Mo 3.03 5.64 -3.58; Mo -3.34 -3.36 -5.77; Mo 2.12 4.35 -5.77; Si -0.29 3.09 6.90; O 0.64 4.25 6.29; O 1.09 -0.39 7.83; Mo -5.16 1.78 -5.79; O -1.83 -2.32 7.40; O -0.97 -5.31 5.91; O 0.73 2.14 7.69; Mo -0.62 0.50 -8.02; O -4.05 -3.92 6.07; Mo 2.12 0.50 -8.00; Mo 0.31 -2.09 -8.02; O 7.95 -1.54 1.82; Si 6.16 -2.46 5.04; Mo 5.76 1.79 -5.77; Si 0.31 -4.85 6.79; O -2.59 0.03 7.97; O 3.38 -1.66 7.52; Si -6.67 1.03 5.09; Mo -2.45 -2.06 -8.01; Mo 1.21 3.06 -8.01; Mo -3.35 0.51 -8.03; Mo -1.53 3.07 -8.02; O 6.67 -1.05 5.59; Si 0.75 0.91 8.72; Mo 3.02 -2.07 -8.01; O -4.48 1.56 7.45; Mo 6.67 -0.77 -5.78; O -1.36 3.64 7.97; Si 4.29 3.75 6.81; O 0.00 -3.92 8.04; O -6.70 -0.19 6.14; Mo -6.97 -0.80 -5.79; O -8.05 1.15 4.24; Si -1.13 -3.00 8.69; Mo 4.85 0.50 -8.01; Mo -1.51 -4.64 -8.02; Mo 3.94 3.08 -7.99; O 5.23 2.64 7.48; Si -3.71 0.91 8.71; Mo -4.23 3.06 -8.04; O -0.63 0.85 9.58; O 3.34 4.37 7.97; Mo -5.15 -2.09 -7.99; Si 3.54 -2.74 8.69; O 6.07 0.18 7.80; O -0.45 -1.92 9.72; Si 7.26 -0.12 6.76; Mo -7.89 1.78 -5.79; Mo -6.06 0.51 -8.01; Mo 5.76 -2.09 -7.99; O 1.88 1.09 9.87; Mo -4.24 -4.65 -8.00; O -3.34 -5.95 7.57; Mo 3.03 5.65 -8.01; O 2.21 -2.94 9.58; Mo 1.19 -0.77 -10.26; Mo -1.50 -0.82 -10.22; Si 5.68 1.55 8.58; O -3.07 2.00 9.75; Mo 0.27 1.81 -10.27; O -2.07 -3.92 9.66; O -4.54 -0.08 9.71; O 4.53 1.12 9.67; Mo -2.40 1.78 -10.31; Mo -0.63 -3.32 -10.22; Mo 3.05 1.78 -10.24; Mo 3.96 -0.78 -10.19; Si 3.34 5.81 8.71; O -4.90 -2.99 9.39; Mo 2.13 -3.37 -10.25; O 4.60 -2.16 9.85; Mo -4.28 -0.76 -10.23; Mo -0.63 4.37 -10.26; Mo -0.71 -0.41 11.22; Mo -3.34 -3.37 -10.24; Mo 2.13 4.36 -10.21; Mo -1.46 2.10 11.19; Mo 0.54 -2.87 11.32; Mo -5.20 1.81 -10.33; Mo 2.21 -0.24 11.50; Mo 1.27 2.34 11.48; Mo 5.74 1.79 -10.22; Mo -3.30 -0.49 11.44; O -7.10 0.94 9.53; Mo -2.47 -2.92 11.48; Mo 3.15 -2.78 11.43; Mo 6.63 -0.77 -10.26; Mo 4.85 -0.30 11.26; Mo 0.39 4.74 11.36; Mo 4.06 2.27 11.41; Mo -6.93 -0.80 -10.24; Mo -4.27 2.41 11.43; Mo -1.39 -5.42 11.16; O 7.63 -1.90 9.88; Mo -6.04 -0.21 11.19; Mo -5.04 -2.95 11.34; Mo 3.12 4.75 11.50; Mo -7.86 1.77 -10.27; Mo 7.53 -0.37 11.47"}, "run_times": ["relaxations with the learned potential PET-MAD, which propose the guest's sites, 3 runs (128 to 203 atoms): 80 to 1,294 s each on 16 vCPUs (AMD EPYC).", "r²SCAN relaxation in our DFT code, 3 runs (128 to 129 atoms): 215 to 326 s each on 8 vCPUs (AMD EPYC).", "r²SCAN relaxation in our DFT code, in which at least one calculation stopped for want of memory: 594 s on 8 vCPUs (AMD EPYC).", "r²SCAN relaxation in our DFT code, 12 runs (129 to 204 atoms): 245 to 768 s each on 16 vCPUs (AMD EPYC).", "r²SCAN single point, with a search for lower electronic states, in our DFT code, 3 runs (128 to 129 atoms): 343 to 412 s each on 16 vCPUs (AMD EPYC).", "PBEsol stresses of the perfect crystal, for its lattice, in our DFT code (1 atoms): 5 s on 16 vCPUs (AMD EPYC).", "PBEsol single point, with a search for lower electronic states, in our DFT code, 9 runs (128 to 204 atoms): 29 to 101 s each on one H200.", "RPBE stresses of the perfect crystal, for its lattice, in our DFT code (1 atoms): 4 s on 16 vCPUs (AMD EPYC).", "RPBE single point, with a search for lower electronic states, in our DFT code, 9 runs (128 to 204 atoms): 18 to 152 s each on one H200.", "r²SCAN single point, with a search for lower electronic states, in our DFT code, 13 runs (203 to 204 atoms): 51 to 228 s each on one H200.", "r²SCAN relaxation in our DFT code, 12 runs (203 to 204 atoms): 25 to 105 s each on one H200."]}